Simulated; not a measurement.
{"formula": "Rb2KScF6", "space_group": "Fm-3m", "property": "band gap under pressure", "method": {"name": "r²SCAN, from cells of slightly less and more volume with the shape and atoms relaxed, at 0 K", "program": "dft", "known_error": "In our tests of r²SCAN on nine mostly stiff crystals without moments, the gap's dE/d ln V was on average 1.0 eV from the measured one and its dE/dP 7 meV per GPa, though a soft crystal's error per GPa can be many times that."}, "notes": ["The remaining notes are on the crystal's structure and ground state.", "A real form can lie above another if it is made at high pressure or temperature. DFT can also misrank two forms, as r²SCAN puts rutile above anatase, and hcp Co above bcc.", "The gap of a halide in r²SCAN is typically 25 to 35% too narrow, by our tests."], "values": {"gap_slope_with_pressure_meV_per_GPa": 136, "gap_slope_with_log_volume_eV": -5.36, "least_direct_gap_slope_with_log_volume_eV": -5.36, "hydrostatic_bulk_modulus_GPa": 39.5}, "structure": {"cell": {"a": 9.021}, "sites": [["Rb", "8c", 0.25, 0.25, 0.25], ["K", "4a", 0, 0, 0], ["Sc", "4b", 0.5, 0.5, 0.5], ["F", "24e", 0.2771, 0, 0]], "relaxed_in": "r²SCAN", "starting_structure": "a measured one from the Crystallography Open Database"}, "ground_state": {"method": "r²SCAN", "program": "dft", "energy_above_hull_meV_per_atom": 10, "band_gap_eV": 7.43, "magnetic_order": "none"}, "notes_on_the_results": {"notes": ["With 2% less and more volume (steps of 0.02 in ln V), and the shape and atoms relaxed, the pressure changes by +0.84 and −0.74 GPa, which is a bulk modulus of 39.5 GPa.", "The r²SCAN gap changes by +108 meV when squeezed and by −106 meV when stretched, so dE/d ln V is −5.36 eV and dE/dP is 135.5 meV per GPa.", "The gap stays direct, so the least direct gap has nearly the same slope.", "The remaining notes are on the crystal's structure and ground state.", "The crystal lies 10 meV per atom above another structure of this formula, a measured one (COD 4030834) in space group P2_1/c."]}, "run_times": {"this_property": ["r²SCAN relaxation in a fixed cell (10 atoms, 6×6×6 k-mesh, 2 steps): 8 s on 4 vCPUs (Intel Xeon 6975P-C).", "r²SCAN relaxation in a fixed cell, 2 runs (10 atoms, 6×6×6 k-mesh, 3 steps): 14 to 16 s each on 4 vCPUs (AMD EPYC).", "r²SCAN single point with band energies, 3 runs (10 atoms, 4×4×4 k-mesh, bands at 22 k-points): 5 to 8 s each on 4 vCPUs (AMD EPYC), summing to 21 s.", "Together these used 3.9 vCPU-minutes."]}}